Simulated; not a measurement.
{"series": "vtms* (vtms is vinyltrimethylsilane, SiC5H12), on the clean faces of conductors", "what_changes": "the face", "about": "These values are gathered from the members' own records, and the series may have further members that aren't given here. A pair of members is compared in the methods that have both. The methods disagree on it if two put it in opposite orders, each by more than any stated margin, and it's otherwise too close to tell if one is within that margin. Signs are counted likewise. A percentage is null where the mean size is within the margin. Agreement between methods doesn't show that they're right.", "quantities": [{"quantity": "the energy of vtms(g) → vtms*, in eV", "methods_and_checks": ["Plane-wave PAW DFT. rev-vdW-DF2 made the structures and vibrations, from starts that learned potentials proposed, and r²SCAN+rVV10, optB88-vdW and RPBE are single points on those structures. optB88-vdW is close kin to rev-vdW-DF2, so their agreement shows little, and RPBE has no dispersion, so it binds large fragments too weakly. A star marks what is adsorbed. Each fragment is alone in its cell on a clean face, where a film that grows is crowded and rough. Energies are electronic, with no zero-point energy unless they say so. Against 9 binding energies of H, O and small molecules on Ru, Rh and Ir, derived from measurements, the mean absolute error was 0.33 eV (29% of the mean size) in rev-vdW-DF2, 0.49 (43%) in r²SCAN+rVV10, 0.33 (29%) in optB88-vdW and 0.29 (25%) in RPBE. In rev-vdW-DF2, all of them were too strong. RPBE's error is mostly that of NH₃ and two alkanes, which it binds too weakly or not at all. In rev-vdW-DF2, 7 differences between them of over 0.2 eV (0.61 on average) were 25% off, and 100% had the right sign. So rev-vdW-DF2 missed our pass mark (0.2 eV and 25%, with differences under 50% off and 85% right in sign). Trends between faces are barely tested. No measured case had a halogen, a precursor or a large ligand, or was on Mo or a compound."], "members": [{"member": "Cu(111)", "rev-vdW-DF2": -0.59, "r²SCAN+rVV10": -0.9, "optB88-vdW": -0.66, "RPBE": 0.61}, {"member": "η₂-CuAl(001)", "rev-vdW-DF2": -1.67, "r²SCAN+rVV10": -1.67, "optB88-vdW": -1.82, "RPBE": -0.66}, {"member": "θ-CuAl₂(001)", "rev-vdW-DF2": -1.48, "r²SCAN+rVV10": -1.71, "optB88-vdW": -1.58, "RPBE": -0.54}, {"member": "θ-CuAl₂(101)", "rev-vdW-DF2": -0.89, "r²SCAN+rVV10": -1.03, "optB88-vdW": -0.98, "RPBE": 0.17}], "agreement": {"margin": 0.05, "all methods but RPBE": {"on_each_member's_sign": {"agree": 4, "disagree": 0}, "on_each_pair's_order": {"agree": 5, "disagree": 0, "too_close_to_tell": 1}}, "all methods": {"on_each_member's_sign": {"agree": 2, "disagree": 2}, "on_each_pair's_order": {"agree": 5, "disagree": 0, "too_close_to_tell": 1}}, "r²SCAN+rVV10 against rev-vdW-DF2": {"on_each_member's_sign": {"agree": 4, "disagree": 0}, "on_each_pair's_order": {"agree": 5, "disagree": 0, "too_close_to_tell": 1}, "mean_difference": -0.17, "mean_absolute_difference_as_percent_of_the_mean_size": 14.7, "mean_absolute_difference_in_changes_between_members_as_percent_of_their_mean_size": 26.6}, "optB88-vdW against rev-vdW-DF2": {"on_each_member's_sign": {"agree": 4, "disagree": 0}, "on_each_pair's_order": {"agree": 6, "disagree": 0}, "mean_difference": -0.103, "mean_absolute_difference_as_percent_of_the_mean_size": 8.9, "mean_absolute_difference_in_changes_between_members_as_percent_of_their_mean_size": 6.5}, "RPBE against rev-vdW-DF2": {"on_each_member's_sign": {"agree": 2, "disagree": 2}, "on_each_pair's_order": {"agree": 6, "disagree": 0}, "mean_difference": 1.05, "mean_absolute_difference_as_percent_of_the_mean_size": 90.9, "mean_absolute_difference_in_changes_between_members_as_percent_of_their_mean_size": 21.7}}}]}